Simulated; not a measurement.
{"formula": "NaAc2MnO6", "space_group": "P2_1/c", "property": "magnetic ground state among collinear orders", "method": {"name": "r²SCAN+U (U = 1.7 eV on Mn)", "program": "dft", "known_error": "On oxides and halides with a U in our tests, it told rightly whether a magnet has a net moment or is an antiferromagnet in 158 of 184, missed measured ordered moments by 0.3 μB on average, and gave an order to 10 of 11 that really have none."}, "notes": ["The moments are spins alone, and a site's is that within a sphere whose radius is about 0.4 of its atom's shortest bond.", "A label such as O1 counts that element's sites, in the structure's order.", "The values with spin–orbit coupling rest on a further run, with no atom moved and the spins started along c. All the others leave it out.", "The polarisation is averaged over about 0.1 eV."], "caution": "Some of these results are doubtful; see the notes after them.", "values": {"magnetic_order": "ferromagnetic", "kind_of_order_is_decided_in_this_method": true, "net_moment_μB_per_formula_unit": 2.0, "magnetisation_T": 0.18, "site_moments_μB": {"Mn": 2.54, "O1": -0.14, "O2": -0.16, "O3": -0.13}, "spin_polarisation_at_fermi_level_percent": 100, "whole_band_gap_of_the_insulating_spin_eV": 3.74, "with_spin_orbit": {"sizes_of_spin_moments_μB": {"Mn": 2.53, "O": 0.14}, "net_spin_moment_μB_per_formula_unit": 2.04}, "without_it_on_the_same_k_points": {"sizes_of_spin_moments_μB": {"Mn": 2.54, "O": 0.14}, "net_spin_moment_μB_per_formula_unit": 2.0}, "list_of_orders": [{"order": "parallel spins", "energy_meV_per_magnetic_atom": 0}, {"order": "spins opposed in half of the Mn–Mn pairs at 5.68 Å and half at 5.71 Å", "energy_meV_per_magnetic_atom": 23}, {"order": "spins opposed in all of the Mn–Mn pairs at 5.68 Å and all at 5.71 Å", "energy_meV_per_magnetic_atom": 24}, {"order": "spins opposed in none of the Mn–Mn pairs at 5.68 Å and half at 5.71 Å", "energy_meV_per_magnetic_atom": 29}]}, "structure": {"cell": {"a": 5.702, "b": 5.757, "c": 9.87, "beta": 125.26}, "sites": [["Na", "2a", 0, 0, 0], ["Mn", "2d", 0.5, 0, 0.5], ["Ac", "4e", 0.2424, 0.0423, 0.7493], ["O", "4e", 0.1967, 0.188, 0.4644], ["O", "4e", 0.2764, 0.7312, 0.4619], ["O", "4e", 0.3409, 0.0183, 0.271]], "relaxed_in": "r²SCAN+U (U = 1.7 eV on Mn)", "starting_structure": "a calculated one from the Alexandria database"}, "ground_state": {"method": "r²SCAN+U", "program": "dft", "energy_above_hull_meV_per_atom": 62}, "notes_on_the_results": {"notes": ["By their coarse meshes of k-points, the list's energies can be several meV off.", "This is the lowest state found from 15 collinear starts. The list's distances and energies, per Mn, are from rougher runs with fewer k-points, on the structure relaxed from parallel spins. With the two compared states relaxed and with the full k-points, the best other state of short period (spins opposed in all of the pairs at 5.68 Å and all at 5.71 Å) lies 31 meV per Mn higher. An order that turns over less often, as with two layers up and two down, or unevenly, as with one spin in four, lies closer to parallel spins, at +22 meV per Mn with the full k-points, but isn't counted as the best other state. The list leaves out further states, from +32 up.", "The electrons with a U may settle in several states, and this is the lowest that a search found in this cell.", "It is a half-metal, with its gap in the minority spin.", "The crystal comes out as a metal with its U, which suits insulators: a U favours moments, and an order of charges or orbitals that would open a gap can be missed."]}}